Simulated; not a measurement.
{"title": "AsH₂C(CH₃)₃(g) → AsHC(CH₃)₃* + H*, at two atoms of one trimer (bare As and bare As) on InAs(111)B-2×2", "sort": "dissociative adsorption", "process": "epitaxy on InAs from the vapour, or its doping, pretreatment or contamination", "equation": "AsH₂C(CH₃)₃(g) → AsHC(CH₃)₃* + H*", "surface": "InAs(111)B-2×2: one As trimer and one rest atom in each 2×2 unit. It is clean. The site is two atoms of one trimer (As and As), which are bare. In the equation, * marks a group on the surface.", "molecules": ["tert-butylarsine"], "series": [{"series": "dissociative adsorption, as the reaction changes (crystal: InAs; face: (111)B-2×2; cover of the other sites: none; at two atoms of one trimer (bare As and bare As))", "what_changes": "the reaction", "here": "AsH₂C(CH₃)₃(g) → AsHC(CH₃)₃* + H*"}, {"series": "dissociative adsorption, as the crystal changes (reaction: AsH₂C(CH₃)₃(g) → AsHC(CH₃)₃* + H*; face: (111)B-2×2; cover of the other sites: none; at two atoms of one trimer (bare As and bare As))", "what_changes": "the crystal", "here": "InAs"}, {"series": "dissociative adsorption, as the face changes (reaction: AsH₂C(CH₃)₃(g) → AsHC(CH₃)₃* + H*; crystal: InAs; cover of the other sites: none)", "what_changes": "the face", "here": "(111)B-2×2, at two atoms of one trimer (bare As and bare As)"}], "method": {"slab": "The slab has 6 atomic layers, and was built at the bulk's r²SCAN+rVV10 lattice constants. Its lowest two layers are held, as is the underside's ending of H on three dangling bonds in four and AsH₃ on the fourth. The top's reconstruction and cover were chosen, and weren't tested against others. For this record DFT relaxed all but the 45 held atoms of the slab's 102 (In₃₆As₄₈H₁₈), in a periodic cell of 14.90 by 14.90 Å at 60° (1.92 nm²) that is 32.5 Å high.", "dft": "Plane-wave PAW DFT in our DFT code, with a cutoff of 510 eV (around which the plane waves fade out), a 2×2 mesh of k-points shifted from Γ by 0.5 and 0.5 of a step, Gaussian smearing of 0.02 eV and a dipole correction. Each gas is one molecule in a box, at the same cutoff. Structures were converged on r²SCAN+rVV10's own forces, to 0.03 eV/Å unless a doubt says otherwise, by our optimiser, in which a learned potential only chooses the next point. Each energy is then a single point with a search for lower electronic states, magnetic ones included. The values in HSE06-D3(BJ), rev-vdW-DF2, RPBE and ωB97M-V are such single points on r²SCAN+rVV10's structures, and not those methods' own minima or saddles. RPBE has no dispersion term, so can put a state that dispersion binds, as it does a large adsorbed molecule, far too high.", "search": "Paths were searched with the potential PET-MAD (PET-MAD-S 1.6, learned from r²SCAN without spin), with D3(BJ) added. From 2 choices of reacting atoms it relaxed 112 poses with the bonds half made, tried to climb from 16 of them to saddles, and drove the bonds from 10 other starts, and found 9 paths, repeats included. 6 of the lowest paths were then tried in DFT. The record gives one that runs downhill from the gas if there is one, and otherwise the lowest, preferring those without side reactions. Each saddle has a negative curvature in DFT, and was followed down on both sides. A lower path, or another reaction altogether, may exist. Any barrier between the gas and the path's start wasn't searched for in DFT.", "zero_point_terms": "They are harmonic, from the vibrations of 9 atoms at and around the reacting bonds, with all the others held. Each is for r²SCAN+rVV10's own states, and needn't suit a method whose value is between others. None is given for a value whose free molecule isn't wholly among those atoms.", "warnings": "The optimiser's points go through the program's interface for dynamics, which can warn of a trajectory's energy whenever the search jumps to an unrelated structure. A real change of electronic state at a given structure shows against its single point, and is then listed as a doubt."}, "known_errors": ["This sort of step missed our check against measurements. Against 3 measured activation energies of hydrides' and HCl's sticking on Si(001) and Ge(001), with zero-point terms added and the lowest of our mechanisms for each, r²SCAN+rVV10 was off by 0.33 eV on average (98% of their mean size), and too low in each. On the same structures the error was 0.26 eV (77%) in HSE06-D3(BJ), 0.21 eV (62%) in rev-vdW-DF2, 0.19 eV (57%) in RPBE. An apparent activation energy of sticking is only a rough measure of the saddle's energy from the gas.", "In 94 random steps of this kind, a second search with two to four times the tries found a path more than 0.1 eV lower, or one with no barrier, in 6, where barriers averaged 1.0 eV. Six slower ones hadn't ended, and neither search can find a mechanism that wasn't among its routes.", "On our structures, mostly of non-metals, VASP's single points repeated 133 of r²SCAN+rVV10's barriers to 0.008 eV on average (1% of their mean size), and 159 reaction energies to 0.012 eV (1%). A finer k-mesh moved such values by under 0.01 eV on average (under 1%), and by 0.17 eV at most.", "Energies are electronic ones, extrapolated to no smearing, with no zero-point, thermal or entropy terms and no spin–orbit coupling. They hold for this slab and coverage, and the slab's size wasn't varied for this case."], "reacting_bonds": {"site_and_mechanism": "AsHC(CH₃)₃ goes to a surface As atom and H to the other", "bonds_to_form": ["As103–As98", "H117–As97"], "bonds_to_break": ["As103–H117"], "bonds_free_to_break_or_stay": ["As97–As98"]}, "outcome": "One saddle was found on the path.", "values": [{"quantity": "barrier", "definition": "The energy of the saddle less that of the adsorbed complex. The path itself starts 0.10 eV above the latter, and no barrier between those two was calculated.", "eV": {"r²SCAN+rVV10": 1.87, "HSE06-D3(BJ)": 1.99, "rev-vdW-DF2": 1.71, "RPBE": 1.72, "ωB97M-V": 2.38}, "agreement": "The slab's 4 methods with dispersion span 0.67 eV, or 36% of r²SCAN+rVV10's value.", "zero_point_term_to_add_eV": {"r²SCAN+rVV10": -0.07}}, {"quantity": "saddle's energy from the gas", "definition": "The energy of the saddle less that of the reactants apart. It's negative where the saddle lies below the gas's level.", "eV": {"r²SCAN+rVV10": 1.43, "HSE06-D3(BJ)": 1.32, "rev-vdW-DF2": 1.28, "RPBE": 1.97, "ωB97M-V": 1.84}, "agreement": "The slab's 4 methods with dispersion agree on the sign, and span 0.56 eV, or 39% of r²SCAN+rVV10's value. RPBE, without dispersion, has the same sign as r²SCAN+rVV10."}, {"quantity": "reverse barrier", "definition": "The energy of the saddle less that of the path's end.", "eV": {"r²SCAN+rVV10": 1.81, "HSE06-D3(BJ)": 1.97, "rev-vdW-DF2": 1.56, "RPBE": 1.29, "ωB97M-V": 2.32}, "agreement": "The slab's 4 methods with dispersion span 0.76 eV, or 42% of r²SCAN+rVV10's value.", "zero_point_term_to_add_eV": {"r²SCAN+rVV10": -0.07}}, {"quantity": "largest rise", "definition": "Each method's own largest rise from one state to a later one, between the reactants and the products, among the states that it calculated. In r²SCAN+rVV10 it's from the adsorbed complex to the saddle.", "eV": {"r²SCAN+rVV10": 1.87, "HSE06-D3(BJ)": 1.99, "rev-vdW-DF2": 1.71, "RPBE": 1.97, "ωB97M-V": 2.38}, "agreement": "The slab's 4 methods with dispersion span 0.67 eV, or 36% of r²SCAN+rVV10's value.", "zero_point_term_to_add_eV": {"r²SCAN+rVV10": -0.07}}, {"quantity": "adsorption energy", "definition": "The energy of the adsorbed complex less that of the reactants apart. It's negative where the gas binds, before it reacts. Only places near the reacting sites were searched.", "eV": {"r²SCAN+rVV10": -0.45, "HSE06-D3(BJ)": -0.67, "rev-vdW-DF2": -0.43, "RPBE": 0.24, "ωB97M-V": -0.54}, "agreement": "The slab's 4 methods with dispersion agree on the sign, and span 0.24 eV, or 53% of r²SCAN+rVV10's value. RPBE, without dispersion, has the opposite sign to r²SCAN+rVV10."}, {"quantity": "reaction energy", "definition": "The energy of the path's end less that of the reactants apart. It's negative where the step releases energy. The product is the minimum in which this path ends, and may not be the lowest.", "eV": {"r²SCAN+rVV10": -0.38, "HSE06-D3(BJ)": -0.65, "rev-vdW-DF2": -0.28, "RPBE": 0.68, "ωB97M-V": -0.48}, "agreement": "The slab's 4 methods with dispersion agree on the sign, and span 0.37 eV, or 97% of r²SCAN+rVV10's value. RPBE, without dispersion, has the opposite sign to r²SCAN+rVV10."}, {"quantity": "reaction energy to the lowest product found", "definition": "The same equation's energy, to the lowest product of a separate search over sites and conformers, which a learned potential proposed and DFT relaxed. No path to that product was calculated. This case's series take this value. Its route or site, before it relaxed: AsHC(CH₃)₃ goes to a surface As atom and H to the other. In it As97 is bonded to As4, As103 and As99; As98 is bonded to H117, As6 and As99; As103 is bonded to H118, C104 and As97; H117 is bonded to As98.", "eV": {"r²SCAN+rVV10": -0.62, "HSE06-D3(BJ)": -0.92, "rev-vdW-DF2": -0.51, "RPBE": 0.37, "ωB97M-V": -0.76}, "agreement": "The slab's 4 methods with dispersion agree on the sign, and span 0.41 eV, or 66% of r²SCAN+rVV10's value. RPBE, without dispersion, has the opposite sign to r²SCAN+rVV10."}], "rate_constants": {"about": "log₁₀ of rates in s⁻¹ over one saddle at one site, by harmonic transition-state theory. Each takes its method's energies, and r²SCAN+rVV10's quantum vibrations of the atoms that the zero-point terms cover, with those under 50 cm⁻¹ raised to that. The spread is that of the methods with dispersion. It isn't the whole error, since tunnelling, other paths, anharmonic motion and the other atoms' entropy are left out. None is given where a barrier is too low for the theory, or from a molecule that the method binds by under 3kT. They haven't been checked against measurements, and aren't rates of growth or etching.", "tables": [{"of": "From the adsorbed complex over the saddle. The molecule can desorb instead, so this doesn't rank gases by how readily they react.", "rates": [{"celsius": 400, "log10_per_second": {"r²SCAN+rVV10": -0.8, "HSE06-D3(BJ)": -1.7, "rev-vdW-DF2": 0.4, "RPBE": null, "ωB97M-V": -4.6}, "spread_in_decades": 5.0}, {"celsius": 550, "log10_per_second": {"r²SCAN+rVV10": 1.7, "HSE06-D3(BJ)": 1.0, "rev-vdW-DF2": 2.7, "RPBE": null, "ωB97M-V": -1.4}, "spread_in_decades": 4.1}, {"celsius": 700, "log10_per_second": {"r²SCAN+rVV10": 3.4, "HSE06-D3(BJ)": 2.8, "rev-vdW-DF2": 4.3, "RPBE": null, "ωB97M-V": 0.8}, "spread_in_decades": 3.5}]}, {"of": "Backwards from the path's end over the saddle.", "rates": [{"celsius": 400, "log10_per_second": {"r²SCAN+rVV10": 0.0, "HSE06-D3(BJ)": -1.2, "rev-vdW-DF2": 1.9, "RPBE": 3.9, "ωB97M-V": -3.8}, "spread_in_decades": 5.7}, {"celsius": 550, "log10_per_second": {"r²SCAN+rVV10": 2.5, "HSE06-D3(BJ)": 1.5, "rev-vdW-DF2": 4.0, "RPBE": 5.6, "ωB97M-V": -0.7}, "spread_in_decades": 4.7}, {"celsius": 700, "log10_per_second": {"r²SCAN+rVV10": 4.1, "HSE06-D3(BJ)": 3.3, "rev-vdW-DF2": 5.4, "RPBE": 6.8, "ωB97M-V": 1.5}, "spread_in_decades": 3.9}]}]}, "states": {"about": "All of these are r²SCAN+rVV10's, unless a key names another method. An atom's number is its place in the cell, and a bonded neighbour is any atom within about 1.3 times the sum of the covalent radii, which at a saddle can be a mere contact. Energies count from the surface before the step, with any arriving gas far away. An imaginary wavenumber is from DFT's curvature along a direction that the optimiser's model gave, so its size is a lower limit. Stiff vibrations are the harmonic ones above 1300 cm⁻¹, of the atoms around the reacting bonds alone. Bader's charges are left out where their basins were doubtful, and on a slab with covalent bonds between like atoms, where their signs can mislead. Löwdin's are on another scale, and are too positive by the electrons that their orbitals miss, as their mean shows. A slab's gap and edges are those of the whole thin slab at its k-points, surface states and underside included, so they aren't the material's own. Those points omit Γ, so they can overstate even the slab's gap, and serve only to compare states. Where a molecule has no bound empty level, its LUMO is a state of its box. The dipole is the whole cell's, and is positive where its positive end is on top.", "in_order": [{"state": "the surface before the step", "is": "a minimum", "lengths_Å": {"As97–As98": 2.49}, "bonded_neighbours_Å": {"As97": "As4 2.45, As98 2.49, As99 2.50", "As98": "As6 2.45, As99 2.49, As97 2.49"}, "loewdin_charges_e": {"As97": 0.08, "As98": 0.08, "mean of all atoms": 0.03}, "gap_eV": {"r²SCAN+rVV10": 1.37, "HSE06-D3(BJ)": 1.68}, "band_edges_from_the_vacuum_eV": {"r²SCAN+rVV10": {"highest_filled": -5.44, "lowest_empty": -4.07}, "HSE06-D3(BJ)": {"highest_filled": -5.61, "lowest_empty": -3.93}}, "dipole_e_Å": -1.62}, {"state": "the arriving gas", "is": "a molecule of AsC₄H₁₁", "lengths_Å": {"As103–H117": 1.52}, "stiff_vibrations_per_cm": [2159, 2173], "bonded_neighbours_Å": {"As103": "H118 1.52, H117 1.52, C104 2.01", "H117": "As103 1.52"}, "loewdin_charges_e": {"As103": 0.2, "H117": 0.0, "mean of all atoms": 0.03}, "homo_lumo_gap_eV": {"r²SCAN+rVV10": 5.76, "HSE06-D3(BJ)": 5.99}}, {"state": "the adsorbed complex", "is": "a minimum off the path, the lowest that was found with the gas whole, which may lie at another site", "energy_eV": -0.45, "lengths_Å": {"As103–H117": 1.52, "As103–As102": 3.84, "H115–As2": 3.0}, "stiff_vibrations_per_cm": [2146, 2160], "bonded_neighbours_Å": {"As2": "In23 2.60, In16 2.60, In14 2.61", "As102": "As12 2.45, As101 2.49, As100 2.50", "As103": "H117 1.52, H118 1.52, C104 2.01", "H115": "C113 1.09", "H117": "As103 1.52"}, "loewdin_charges_e": {"As2": -0.26, "As102": 0.09, "As103": 0.2, "H115": 0.17, "H117": 0.0, "mean of all atoms": 0.03}, "gap_eV": {"r²SCAN+rVV10": 1.37, "HSE06-D3(BJ)": 1.68}, "dipole_e_Å": -1.48}, {"state": "the path's start", "is": "a minimum", "energy_eV": -0.35, "lengths_Å": {"As103–As98": 4.53, "H117–As97": 3.1, "As103–H117": 1.52, "As97–As98": 2.49}}, {"state": "the saddle", "is": "a saddle", "energy_eV": 1.43, "lengths_Å": {"As103–As98": 2.85, "H117–As97": 1.56, "As103–H117": 2.41, "As97–As98": 2.63}, "angles_deg": {"H117–As103–As98": 75, "As97–As98–As103": 74, "As103–H117–As97": 111, "As98–As97–H117": 97}, "imaginary_wavenumber_per_cm": 414, "stiff_vibrations_per_cm": [1903, 2080], "bonded_neighbours_Å": {"As97": "H117 1.56, As99 2.52, As4 2.58, As98 2.63", "As98": "As99 2.49, As6 2.51, As97 2.63, As103 2.85", "As103": "H118 1.53, C104 2.01, As98 2.85", "H117": "As97 1.56"}, "loewdin_charges_e": {"As97": 0.18, "As98": 0.14, "As103": 0.18, "H117": 0.04, "mean of all atoms": 0.03}, "gap_eV": {"r²SCAN+rVV10": 1.2, "HSE06-D3(BJ)": 1.47}, "dipole_e_Å": -1.24}, {"state": "the path's end", "is": "a minimum", "energy_eV": -0.38, "lengths_Å": {"As103–As98": 2.44, "H117–As97": 1.53, "As103–H117": 5.15, "As97–As98": 3.79}, "stiff_vibrations_per_cm": [2114, 2140], "bonded_neighbours_Å": {"As97": "H117 1.53, As4 2.45, As99 2.50", "As98": "As103 2.44, As99 2.46, As6 2.52", "As103": "H118 1.52, C104 2.02, As98 2.44", "H117": "As97 1.53"}, "loewdin_charges_e": {"As97": 0.09, "As98": 0.07, "As103": 0.22, "H117": 0.02, "mean of all atoms": 0.03}, "gap_eV": {"r²SCAN+rVV10": 1.39, "HSE06-D3(BJ)": 1.7}, "dipole_e_Å": -1.38}]}, "structures": {"about": "Positions in Å of the reacting groups and the atoms that hold them, with the vacuum along +z. The slab is periodic in its plane, so two bonded atoms may be printed a cell apart. The minima and saddles are r²SCAN+rVV10's.", "the path's start": "As4 8.76 2.26 16.88; As6 12.29 4.30 16.90; As97 9.22 3.05 19.15; As98 11.37 4.30 19.17; As99 9.22 5.54 19.16; As103 11.36 2.06 23.10; C104 12.22 0.52 22.12; C105 12.86 -0.37 23.18; H106 13.39 -1.20 22.69; H107 13.58 0.17 23.78; H108 12.11 -0.81 23.84; C109 11.21 -0.26 21.30; H110 11.71 -1.08 20.77; H111 10.43 -0.70 21.93; H112 10.73 0.36 20.54; C113 13.30 1.12 21.22; H114 13.83 0.32 20.70; H115 12.86 1.77 20.45; H116 14.03 1.70 21.79; H117 10.55 2.54 21.91; H118 10.19 1.24 23.62", "the saddle": "As4 8.66 2.17 16.99; As6 12.35 4.37 16.91; As97 9.86 3.14 19.05; As98 11.70 5.01 19.25; As99 9.28 5.59 19.20; As103 11.14 4.18 21.92; C104 12.42 2.63 22.08; C105 12.76 2.58 23.57; H106 13.47 1.76 23.75; H107 13.23 3.50 23.91; H108 11.88 2.39 24.19; C109 11.79 1.31 21.64; H110 12.51 0.50 21.81; H111 10.89 1.08 22.21; H112 11.55 1.31 20.58; C113 13.67 2.92 21.27; H114 14.43 2.16 21.49; H115 13.47 2.87 20.19; H116 14.10 3.90 21.49; H117 9.49 3.06 20.57; H118 9.98 3.43 22.59", "the path's end": "As4 8.67 2.22 16.84; As6 12.36 4.34 17.07; As97 8.81 2.94 19.17; As98 11.58 5.53 19.14; As99 9.12 5.42 19.22; As103 11.82 4.49 21.34; C104 13.52 3.43 21.18; C105 13.92 3.07 22.61; H106 14.83 2.47 22.59; H107 14.12 3.96 23.21; H108 13.14 2.49 23.11; C109 13.28 2.17 20.36; H110 14.21 1.60 20.25; H111 12.55 1.52 20.84; H112 12.91 2.41 19.36; C113 14.60 4.31 20.54; H114 15.56 3.79 20.58; H115 14.38 4.51 19.48; H116 14.71 5.26 21.05; H117 7.29 3.09 19.30; H118 10.88 3.30 21.15"}, "run_times": ["relaxations with the learned potential PET-MAD and D3(BJ) (102 atoms): 26 s on 8 vCPUs (AMD EPYC).", "search for the step's paths with the learned potential PET-MAD and D3(BJ) (118 atoms): 1,165 s on 16 vCPUs (AMD EPYC).", "r²SCAN+rVV10 relaxation in our DFT code, with the learned potential PET-MAD choosing the steps, 8 runs (102 to 118 atoms): 144 to 541 s each on 16 vCPUs (AMD EPYC, Intel Xeon).", "r²SCAN+rVV10 single point in our DFT code, with a search for lower electronic states, 11 runs (102 to 118 atoms): 291 to 1,066 s each on 16 vCPUs (AMD EPYC, Intel Xeon, Intel Xeon 6975P-C).", "r²SCAN+rVV10 relaxation of a molecule in our DFT code, with the learned potential PET-MAD choosing the steps (16 atoms): 36 s on 8 vCPUs (AMD EPYC).", "r²SCAN+rVV10 single point of a molecule in our DFT code, with a search for lower electronic states (16 atoms): 24 s on 8 vCPUs (AMD EPYC).", "r²SCAN+rVV10 search for saddles and their ends in our DFT code, with the learned potential PET-MAD choosing the steps (118 atoms): 25,293 s on 16 vCPUs (AMD EPYC).", "search for the lowest product with the learned potential PET-MAD and D3(BJ) (118 atoms): 333 s on 16 vCPUs (Intel Xeon).", "rev-vdW-DF2 single point in our DFT code, with a search for lower electronic states, 2 runs (102 to 118 atoms): 383 to 580 s each on 16 vCPUs (AMD EPYC 9755, Intel Xeon).", "RPBE single point in our DFT code, with a search for lower electronic states, 2 runs (102 to 118 atoms): 220 to 343 s each on 16 vCPUs (AMD EPYC, Intel Xeon 6975P-C).", "HSE06-D3(BJ) single point in our DFT code, with a search for lower electronic states, 2 runs (102 to 118 atoms): 45 to 46 s each on one H100.", "ωB97M-V single point in our DFT code, with a search for lower electronic states, 2 runs (102 to 118 atoms): 157 to 165 s each on one H100.", "rev-vdW-DF2 single point of a molecule in our DFT code, with a search for lower electronic states (16 atoms): 18 s on 8 vCPUs (AMD EPYC).", "RPBE single point of a molecule in our DFT code, with a search for lower electronic states (16 atoms): 15 s on 8 vCPUs (AMD EPYC).", "HSE06-D3(BJ) single point of a molecule in our DFT code, with a search for lower electronic states (16 atoms): 27 s on 8 vCPUs (AMD EPYC).", "ωB97M-V single point of a molecule in our DFT code, with a search for lower electronic states (16 atoms): 60 s on 8 vCPUs (AMD EPYC).", "rev-vdW-DF2 single points on 3 structures in our DFT code, with a search for lower electronic states (118 atoms): 1,009 s on 16 vCPUs (Intel Xeon).", "RPBE single points on 3 structures in our DFT code, with a search for lower electronic states (118 atoms): 923 s on 16 vCPUs (Intel Xeon).", "HSE06-D3(BJ) single points on 3 structures in our DFT code, with a search for lower electronic states (118 atoms): 135 s on one H100.", "ωB97M-V single points on 3 structures in our DFT code, with a search for lower electronic states (118 atoms): 1,053 s on one H100.", "r²SCAN+rVV10 force constants by finite differences in our DFT code, 4 runs (102 to 118 atoms): 3,113 to 4,201 s each on 16 vCPUs (Intel Xeon).", "r²SCAN+rVV10 force constants by finite differences in our DFT code (16 atoms): 74 s on 8 vCPUs (AMD EPYC)."]}